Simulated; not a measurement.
{"formula": "CsAgO", "space_group": "I4/mmm", "property": "point defect", "of": {"defect": "interstitial H"}, "method": {"name": "r²SCAN+rVV10 supercell at one k-point, searched from several starting structures in PBEsol, corrected for its size, and set against HSE06's band edges", "program": "VASP 6.6.1, with our DFT code for the band edges and the permittivity, and pydefect 0.10.1 for the correction"}, "notes": ["Charges from +1 to −1 were calculated, in a supercell of 48 atoms whose images lie 11.8 Å apart. There, at one mean-value k-point, away from Γ, VASP relaxed ten defect structures with PBEsol, and then, with r²SCAN+rVV10, the best at each charge that the defect held. A relaxation stops, often at its first step in the second functional, once it is predicted to gain under 4 meV more in the first or 8 meV in the second, and that gain is counted. One that runs out of steps may have up to 50 meV left. The size correction (after Kumagai and Oba) uses a static permittivity of 6.4 to 7.0 by axis.", "H₂ and O₂ are taken as no richer than at 1000 K and 1 bar, and all else is at 0 K. Steam and hydrogen's other gaseous compounds are counted only as solids at 0 K, so in a crystal that hydrogen reduces easily the true formation energy is higher.", "Only its likeliest places were calculated, so a lower one may have been missed. Only the nearest neighbours are listed, so longer bonds may be left out. HSE06 often makes so wide a gap too narrow, by a few tenths of an eV or, in the widest, by over 2 eV, so levels may lie further from one edge or both than is given, and one just inside the true gap may be missed. The edges' error also passes into the formation energies of charged states, and of those with a shallow or localised carrier.", "The remaining notes are on the crystal's structure and ground state.", "A measured crystal that otherwise matches it is reported with a distortion to a lower symmetry, which the calculated one lacks.", "r²SCAN+rVV10 puts Cu's and Ag's filled d levels too high, so such a compound's gap is typically 0.8 to 1.5 eV too narrow, and can close."], "caution": "Some of these results are doubtful; see the notes after them.", "values": {"host_band_gap_eV": 2.75, "stable_charges": null, "transition_levels": [{"charges": "+1/0", "above_valence_band_eV": null, "below_conduction_band_eV": null}, {"charges": "0/-1", "above_valence_band_eV": null, "below_conduction_band_eV": null}], "formation_energy_with_fermi_level_at_valence_band_top_eV": {"+1": 0.32, "0": null, "-1": 4.63}, "formation_energy_with_fermi_level_in_mid_gap_eV": null, "growth_for_these_energies": {"favours_the_defect": "most", "chemical_potentials_from_elements_at_0_K_eV": {"H": -1.75}, "in_equilibrium_with": ["elemental Ag", "solid CsOH from the Materials Project"]}, "unpaired_electrons": {"+1": 0, "0": 1, "-1": 0}}, "structure": {"cell": {"a": 10.131, "c": 6.129}, "sites": [["Cs", "8i", 0.3036, 0, 0], ["Ag", "8h", 0.3572, 0.3572, 0], ["O", "8j", 0.2144, 0.5, 0]], "relaxed_in": "r²SCAN+rVV10", "starting_structure": "a measured one from the Crystallography Open Database"}, "ground_state": {"method": "r²SCAN+rVV10", "program": "our DFT code", "energy_above_hull_meV_per_atom": 0, "magnetic_order": "none"}, "notes_on_the_results": {"notes": ["Aligned by the mean electrostatic potential, HSE06's valence-band top lies 0.71 eV below r²SCAN+rVV10's, and its conduction-band bottom 0.26 eV above r²SCAN+rVV10's, whose gap is 1.77 eV with the supercell's settings. Unless it is said below, a deep level stays put while those edges move, so its depth changes by that edge's shift.", "The charges' crossing (+1/−1) lies 2.15 eV above the valence-band top.", "At a charge of +1, it has 1 O at 0.97 Å. At a charge of −1, it has 2 Ag at 2.04 Å and 1 Cs at 2.99 Å. At a charge of 0 the defect has the localised electron. It is shared by two Ag, which close from 2.93 to 2.74 Å and hold 30% and 16% of its orbital.", "From H₂ gas at 1000 K and 1 bar, whatever else that would form, H⁺ costs −0.71 eV with the Fermi level at the valence-band top.", "The following capture's numbers are only for information, and aren't settled, since the energy of one of its two charges isn't. At a charge of 0 the defect can capture a hole from the valence-band top, which frees 1.92 eV. The atoms then move, by 7.4 amu^½ Å in mass-weighted distance, and give 1.02 eV to phonons, so the emission peaks at 0.90 eV. Of that relaxation, 0.18 eV is the correction for the cell's size, mostly for the ions' polarisation beyond it. The motion and its forces are only those within the cell. By the forces that set off that motion, the phonons' mean energy is 32 meV, and so the Huang–Rhys factor is 32. That makes the band 0.42 eV wide at half its height in the cold, and 0.57 eV at 300 K. The two states' parabolas cross 0.20 eV up, which is the classical barrier to capture without light. Any error in HSE06's gap passes into these energies.", "At a charge of 0 the electron is loosely trapped. In our tests such ones came out up to 1.1 eV deeper than in HSE06, so that charge's energy and levels aren't settled. That charge may be the lowest in mid-gap, so the energy there isn't settled.", "These numbers aren't settled, and are only for information. The charges that came out stable are +1, 0 and −1. With the Fermi level at the valence-band top, the formation energy came out at 2.24 eV at a charge of 0. A localised carrier's energy is from an orbital of the distorted cell without it, and moves with its band edge from r²SCAN to HSE06. Counted from the valence-band top, the runs put the level (+1/0) at 1.92 eV and the level (0/−1) at 2.39 eV. In mid-gap the formation energy came out at 1.70 eV.", "The remaining notes are on the crystal's structure and ground state.", "The crystal's relaxation began in space group I4/m with 12 atoms in the primitive cell, and ended within 0.03 Å of the higher symmetry of space group I4/mmm.", "Learned potentials relaxed some other structures of this formula and put them higher, and DFT didn't calculate them, so one may still be lower."], "on_the_method": {"known_error": "This sort of defect wasn't checked systematically, but donors' levels deeper than 0.1 eV were 0.4 eV from measured ones on average, and anion vacancies' 0.6 eV; formation energies were 0.5 eV off for Schottky and Frenkel pairs, nearly all in halides, and a like calculation of neutral oxygen vacancies was 0.8 eV off."}}, "run_times": {"this_property": ["Our DFT code, r²SCAN single point, 2 runs (12 atoms): 8 s (32 k-points) and 17 s (160 k-points) on 4 vCPUs (AMD EPYC).", "Our DFT code, r²SCAN single point with band energies, 2 runs (12 atoms, 32 k-points): 7 s (bands at 3 k-points) and 16 s (bands at 34 k-points) on 4 vCPUs (AMD EPYC).", "Our DFT code, HSE06 single point (12 atoms, 45 k-points): 41 s on 16 vCPUs (AMD EPYC).", "Our DFT code, r²SCAN single point with band energies (12 atoms, 81 k-points, bands at 4 k-points): 13 s on 4 vCPUs (AMD EPYC).", "Our DFT code, r²SCAN DFPT Γ-point phonons, permittivity and Born charges with their ground state (12 atoms, 45 k-points, further k-points of its own for the field's response): 34 s on 16 vCPUs (AMD EPYC).", "pydefect, finite-size charge corrections, 16 runs: 2 s each on 4 vCPUs (Intel Xeon), summing to 32 s.", "Its runs, timed or not, include those on the perfect crystal, and any on an element, but not those behind its hull of competing phases."]}}